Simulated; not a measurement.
{"formula": "K2Zn(CN)4", "space_group": "Fd-3m", "property": "relaxed structure and ground state", "method": {"name": "B3LYP", "program": "dft", "in_general": "The crystal is relaxed with density functional theory in a plane-wave PAW code, using B3LYP, a hybrid functional that was fitted to molecules, with a fifth of exact exchange, with spin. DFT starts from a learned potential's guess (PET-MAD or PET-OMat) where that lies near the starting structure, and from the starting structure too where the guess goes far. A few collinear magnetic orders are tried wherever a moment survives, and the relaxation keeps the starting symmetry unless such an order lowers it. All this is at 0 K, for perfectly ordered crystals, without zero-point energy, spin–orbit coupling, a Hubbard U or long-range dispersion forces. Here r²SCAN relaxes each crystal first and searches its magnetic orders. B3LYP then relaxes it again on a coarser k-mesh, and its energy is corrected to the usual mesh by the change that r²SCAN shows between the two. In HSE06, where we tested it, that leaves an error of about 2 meV per atom in an insulator, and up to 20 in a metal. Where both functionals give a crystal no moments and a gap of over 0.15 eV, and r²SCAN shows that the coarser mesh displaces its structure, that is corrected in the same way."}, "values": {"volume_Å3_per_atom": 23.41, "density_g_per_cm3": 1.6, "formation_energy_eV_per_atom": -0.273, "band_gap_eV": 8.2, "least_direct_gap_eV": 8.28, "magnetic_order": "none"}, "structure": {"origin_choice": 2, "cell": {"a": 12.724}, "sites": [["K", "16c", 0, 0, 0], ["Zn", "8b", 0.375, 0.375, 0.375], ["C", "32e", 0.2828, 0.2828, 0.2828], ["N", "32e", 0.2303, 0.2303, 0.2303]], "relaxed_in": "B3LYP", "starting_structure": "a calculated one from the Materials Project", "before_relaxation": {"space_group": "Fd-3m", "origin_choice": 2, "cell": {"a": 12.698}, "sites": [["K", "16c", 0, 0, 0], ["Zn", "8b", 0.375, 0.375, 0.375], ["C", "32e", 0.2835, 0.2835, 0.2835], ["N", "32e", 0.2301, 0.2301, 0.2301]]}}, "notes_on_the_results": {"notes": ["Relaxed K₂Zn(CN)₄: space group Fd-3m, 22 atoms in the primitive cell, 23.41 Å³ per atom, 1.60 g/cm³", "Neighbours: K has 6 N at 2.95 Å [KN₆ octahedron, angles 80 to 100°]. Zn has 4 C at 2.03 Å [ZnC₄ tetrahedron]. C has 1 N at 1.16 Å and 1 Zn at 2.03 Å (N–C–Zn 180°). N has 1 C at 1.16 Å and 3 K at 2.95 Å.", "Formation energy: −0.273 eV per atom, from bcc K (space group Im-3m), hcp Zn (space group P6_3/mmc), graphite (space group P6_3/mmc) and N₂ molecules.", "Magnetism: no moments.", "r²SCAN had relaxed the crystal to 22.23 Å³ per atom.", "Band gap (B3LYP): 8.20 eV, indirect, from X to Γ. The least direct gap is 8.28 eV, at Γ. On this structure r²SCAN's gap is 6.64 eV, and its least direct gap is 6.71 eV."]}, "run_times": {"this_calculation": ["The learned potential PET-MAD, first guess at the structure, which DFT may not use (22 atoms): 9 s on 4 vCPUs (AMD EPYC).", "r²SCAN single point, 4 runs (22 atoms): from 5 s (2×2×2 k-mesh) to 19 s (3×3×3 k-mesh, spin-polarised) on 4 vCPUs, summing to 41 s.", "r²SCAN relaxation (22 atoms, 3×3×3 k-mesh, 5 steps): 10 s on 4 vCPUs (AMD EPYC).", "B3LYP relaxation (22 atoms, 2×2×2 k-mesh, 5 steps): 29 s on 16 vCPUs (AMD EPYC).", "r²SCAN single point with band energies (22 atoms, 16 k-points, bands at 22 k-points): 6 s on 16 vCPUs (AMD EPYC).", "r²SCAN single point with band energies (22 atoms, 16 k-points, bands at 18 k-points): 27 s on 4 vCPUs (AMD EPYC).", "B3LYP single point with band energies (22 atoms, 16 k-points, bands at 1 k-point): 41 s on 16 vCPUs (Intel Xeon).", "Together these used 26 vCPU-minutes."]}}